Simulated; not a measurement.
{"formula": "C16H14FeN6S4", "space_group": "P-1", "property": "refractive index and optical absorption", "method": {"name": "r²SCAN+rVV10 by independent particles, moved to HSE06's gap, without excitons, local fields, phonons or spin–orbit coupling", "program": "dft", "known_error": "We have no test on magnets, and in our tests on 54 other crystals with direct gaps over 1.2 eV, it missed the refractive index measured below the gap by 3% on average."}, "notes": ["HSE06 can open a false gap in a magnetic chalcogenide, pnictide or intermetallic compound of V, Cr, Fe, Co or Ni that is really a metal, or make a real gap far too wide: in one of our tests three times the measured one.", "The onsets share the error of HSE06's gap. In our tests on 44 magnetic insulators of 3d metals, HSE06 missed the measured gap, mostly an edge of absorption, by 0.7 eV on average, and was usually too wide.", "Coordinates of k are in the reciprocal axes of the conventional cell.", "The remaining notes are on the crystal's structure and ground state.", "Without a U, the gap in r²SCAN+rVV10 of a compound with moments on an open d shell can be several times too narrow.", "r²SCAN+rVV10 can choose the wrong magnetic order, or give one to a crystal that really has none."], "caution": "Some of these results are doubtful; see the notes after them.", "values": {"refractive_index_at_long_wavelengths": 1.83, "electronic_permittivity": 3.35, "refractive_index_at_589_nm": 1.88, "refractive_index_at_589_nm_by_polarisation": {"at 40° from b": 1.78, "at 22° from c": 1.8, "at 25° from a": 2.06}, "birefringence_at_long_wavelengths": 0.247, "birefringence_at_589_nm": 0.284, "abbe_number": null, "onset_of_direct_absorption_at_1_per_μm_eV": 3.42, "onset_above_band_gap_eV": 1.13, "onset_of_direct_absorption_at_10_per_μm_eV": 4.63, "direct_absorption_at_589_nm_per_μm": 0, "efficiency_of_an_ideal_solar_cell_0.5_μm_thick_by_direct_absorption_percent": 5.5}, "structure": {"cell": {"a": 5.664, "b": 9.022, "c": 10.509, "alpha": 105.32, "beta": 102.64, "gamma": 102.81}, "sites": [["Fe", "1a", 0, 0, 0], ["C", "2i", 0.0233, 0.4214, 0.7926], ["C", "2i", 0.039, 0.9062, 0.7002], ["C", "2i", 0.1047, 0.4932, 0.2724], ["C", "2i", 0.3438, 0.801, 0.2887], ["C", "2i", 0.3608, 0.5633, 0.3479], ["C", "2i", 0.4153, 0.81, 0.9802], ["C", "2i", 0.4797, 0.7197, 0.3545], ["C", "2i", 0.498, 0.5243, 0.5761], ["N", "2i", 0.0426, 0.0403, 0.2093], ["N", "2i", 0.0988, 0.7288, 0.2178], ["N", "2i", 0.2527, 0.8648, 0.0012], ["H", "2i", 0.0036, 0.7935, 0.1709], ["H", "2i", 0.0052, 0.3722, 0.2639], ["H", "2i", 0.2211, 0.468, 0.8531], ["H", "2i", 0.3009, 0.4938, 0.5776], ["H", "2i", 0.3222, 0.2208, 0.5875], ["H", "2i", 0.4217, 0.9227, 0.2907], ["H", "2i", 0.4176, 0.3459, 0.3741], ["S", "2i", 0.1503, 0.8308, 0.5779], ["S", "2i", 0.359, 0.2668, 0.0504]], "relaxed_in": "r²SCAN+rVV10", "starting_structure": "a measured one from the Crystallography Open Database"}, "ground_state": {"method": "r²SCAN+rVV10", "program": "dft", "energy_above_hull_meV_per_atom": 221, "magnetic_order": "ferromagnetic", "kind_of_order_is_decided_in_this_method": false}, "notes_on_the_results": {"notes": ["Every transition is moved up by 1.70 eV, which makes the least direct gap 2.29 eV, as in HSE06. That is also its band gap.", "The transition across r²SCAN+rVV10's least direct gap, at the zone-boundary point k = (0, 0.5, 0), is forbidden or nearly so: its Kane energy 2|p|²/m is under 0.01 eV. No transition at that point up to 3.0 eV higher has a mean Kane energy of 1 eV.", "Direct absorption that is under 1 per μm, but can still matter in a thick piece, begins at the least direct gap of 2.29 eV.", "Some polarisation reaches 1 per μm at 2.34 eV, but from 2.86 to 3.39 eV none does, and only at 4.30 eV do they all. The first polarisation lies at 40° from b and the last at 45° from a, 78° apart. In between, the strongest absorption falls back to 0.00 per μm, at 3.32 eV.", "Up to 9 eV, the mean ε₂, smoothed, has peaks of 0.31 at 3.7 eV, 1.8 at 4.8 eV, 5.1 at 6.5 eV and 7.3 at 7.5 eV.", "The mean index rises by 0.0333 from 656 to 486 nm, for an Abbe number of 26.5, which doesn't count, since the crystal absorbs at or near those wavelengths.", "Sunlight (AM1.5G) offers 9.1 mA/cm² above the band gap of 2.29 eV, of which a film 500 nm thick on a mirror, with no reflection at its front, absorbs 3.1. With only the radiative loss of a perfect absorber with that gap, a film's efficiency would be 5.5%. That is as uncertain as the absorption near the edge.", "The shift exceeds the gap that it corrects, so the strength of the absorption near the edge is uncertain. Where that absorption is strong, the index is uncertain too, even at long wavelengths. In a magnet one shift for all transitions is crude, and those within an ion's own shell, which colour many such crystals, are missing. Local fields would lower the index and the absorption most for light polarised perpendicular to its chains.", "A weaker band lies below the main absorption, and the onset at 1 per μm may be either's.", "The remaining notes are on the crystal's structure and ground state.", "The magnetic order is undecided, since the lowest states are too close to rank with confidence."]}, "run_times": {"this_property": ["HSE06 single point with band energies (41 atoms, 16 k-points, bands at 7 k-points, spin-polarised): 1.8 min on 16 vCPUs (AMD EPYC).", "r²SCAN+rVV10 single point with independent-particle optics, 2 runs (41 atoms, 96 k-points, spin-polarised): 1.9 min (1 k-point for the optics, 56 empty bands) and 24 min (115 empty bands) on 16 vCPUs (AMD EPYC).", "Together these used 7.3 vCPU-hours."]}}